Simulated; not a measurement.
{"formula": "C22H8F8", "space_group": "P-1", "property": "electric field gradients and quadrupole couplings", "method": {"name": "r²SCAN+rVV10", "program": "dft", "known_error": "In our tests on 74 crystals, 83 quadrupole couplings of various elements lay typically 10% from the measured ones, and within 25% four times in five, though small ones can be far off."}, "notes": ["The gradients are for atoms at rest. Vzz is the tensor's principal value of largest size. A coupling is the size of eQVzz/h, for the isotope's tabulated quadrupole moment Q (Stone, IAEA, INDC(NDS)-0833, 2021). A site's number counts its element's sites in the structure's order.", "Our tests had no ²H. Where water or a CH₃, NH₃ or NH₄ group turns, a measured coupling is an average, and can be far smaller.", "The remaining notes are on the crystal's structure and ground state.", "In a crystal of molecules, the gap in r²SCAN+rVV10 was typically 35 to 45% narrower than by G₀W₀ in our tests."], "values": {"sites": {"C1": {"Vzz_1e21_V_per_m2": 2.63, "asymmetry": 0.07}, "C2": {"Vzz_1e21_V_per_m2": 2.59, "asymmetry": 0.73}, "C3": {"Vzz_1e21_V_per_m2": 4.18, "asymmetry": 0.46}, "C4": {"Vzz_1e21_V_per_m2": 0.85, "asymmetry": 0.18}, "C5": {"Vzz_1e21_V_per_m2": 4.17, "asymmetry": 0.52}, "C6": {"Vzz_1e21_V_per_m2": 2.58, "asymmetry": 0.77}, "C7": {"Vzz_1e21_V_per_m2": 2.87, "asymmetry": 0.14}, "C8": {"Vzz_1e21_V_per_m2": 4.17, "asymmetry": 0.46}, "C9": {"Vzz_1e21_V_per_m2": 4.02, "asymmetry": 0.56}, "C10": {"Vzz_1e21_V_per_m2": 2.85, "asymmetry": 0.11}, "C11": {"Vzz_1e21_V_per_m2": 2.76, "asymmetry": 0.1}, "H1": {"Vzz_1e21_V_per_m2": 2.88, "asymmetry": 0.05, "Vzz_axis": "towards a neighbouring C", "isotope": "2H", "quadrupole_coupling_size_MHz": 0.199, "highest_NQR_line_MHz": 0.152}, "H2": {"Vzz_1e21_V_per_m2": 2.87, "asymmetry": 0.07, "Vzz_axis": "towards a neighbouring C", "isotope": "2H", "quadrupole_coupling_size_MHz": 0.199, "highest_NQR_line_MHz": 0.152}, "H3": {"Vzz_1e21_V_per_m2": 2.92, "asymmetry": 0.05, "Vzz_axis": "towards a neighbouring C", "isotope": "2H", "quadrupole_coupling_size_MHz": 0.202, "highest_NQR_line_MHz": 0.154}, "H4": {"Vzz_1e21_V_per_m2": 2.87, "asymmetry": 0.07, "Vzz_axis": "towards a neighbouring C", "isotope": "2H", "quadrupole_coupling_size_MHz": 0.199, "highest_NQR_line_MHz": 0.152}, "F1": {"Vzz_1e21_V_per_m2": 28.9, "asymmetry": 0.15}, "F2": {"Vzz_1e21_V_per_m2": 28.8, "asymmetry": 0.14}, "F3": {"Vzz_1e21_V_per_m2": 28.9, "asymmetry": 0.14}, "F4": {"Vzz_1e21_V_per_m2": 29.1, "asymmetry": 0.14}}}, "structure": {"cell": {"a": 6.261, "b": 7.009, "c": 9.538, "alpha": 75.57, "beta": 72.26, "gamma": 86.93}, "sites": [["C", "2i", 0.03, 0.365, 0.2498], ["C", "2i", 0.0318, 0.4403, 0.1023], ["C", "2i", 0.0675, 0.8798, 0.1781], ["C", "2i", 0.0941, 0.9537, 0.022], ["C", "2i", 0.1316, 0.1075, 0.714], ["C", "2i", 0.1643, 0.4886, 0.937], ["C", "2i", 0.1804, 0.6365, 0.6391], ["C", "2i", 0.2952, 0.9411, 0.907], ["C", "2i", 0.3153, 0.0182, 0.7566], ["C", "2i", 0.3719, 0.5681, 0.678], ["C", "2i", 0.3688, 0.4917, 0.8305], ["H", "2i", 0.177, 0.3075, 0.2821], ["H", "2i", 0.1927, 0.695, 0.5204], ["H", "2i", 0.5201, 0.4409, 0.8586], ["H", "2i", 0.5299, 0.5762, 0.5888], ["F", "2i", 0.1514, 0.1753, 0.5672], ["F", "2i", 0.238, 0.7967, 0.226], ["F", "2i", 0.4729, 0.8512, 0.9413], ["F", "2i", 0.4935, 0.9927, 0.3501]], "relaxed_in": "r²SCAN+rVV10", "starting_structure": "a measured one from the Crystallography Open Database"}, "ground_state": {"method": "r²SCAN+rVV10", "program": "dft", "energy_above_hull_meV_per_atom": 388, "magnetic_order": "none"}, "notes_on_the_results": {"notes": ["The remaining notes are on the crystal's structure and ground state.", "Its volume ends 6% smaller than in the measured structure from which it began. The calculation leaves out thermal and zero-point expansion."]}, "run_times": {"this_property": ["r²SCAN+rVV10 single point with electric field gradients (38 atoms, 120 k-points): 16 s on 16 vCPUs (AMD EPYC)."]}}